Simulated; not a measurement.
{"formula": "Na2YMoF8", "space_group": "P2/m", "property": "effective masses", "method": {"name": "r²SCAN+U without spin–orbit coupling or phonons, as the bare bands' conductivity masses, averaged over each edge's carriers at 300 K", "program": "The DFT code and BoltzTraP2 26.3.1"}, "notes": ["A carrier's mass is the harmonic mean over directions.", "The distance to the next band is the least at one k-point, among the states within 0.1 eV of the edge.", "The moments are held in their order, which a real crystal may have lost at 300 K. Another order, even of nearly the same energy, can halve or double a heavy mass.", "Values are capped at 50 mₑ. A heavier mass is only rough, and the interpolation's noise can make it far too light.", "These masses can depend strongly on the U, and with the same U two codes differed by a quarter in one of our tests. Real carriers in such a crystal may hop as small polarons, which are left out.", "The remaining notes are on the crystal's structure and ground state.", "The gap in r²SCAN+U may be too narrow, but a U on Mo or W can also open a gap in a crystal that is really a metal.", "r²SCAN+U can choose the wrong magnetic order, or give one to a crystal that really has none."], "caution": "Some of these results are doubtful; see the notes after them.", "values": {"electron_mass_mₑ": 11, "electron_masses_by_direction_mₑ": {"along c": 5.2, "along b": 18, "normal to the bc plane": "over 50"}, "electron_density_of_states_mass_mₑ": 9.4, "effective_density_of_conduction_states_at_300_K_per_cm3": 7.3e+20, "distance_to_the_next_conduction_band_of_its_spin_eV": 0.28, "hole_mass_mₑ": 17, "hole_masses_by_direction_mₑ": {"along a": 5.7, "along b": "over 50", "normal to the ab plane": "over 50"}, "hole_density_of_states_mass_mₑ": 20, "effective_density_of_valence_states_at_300_K_per_cm3": 2.2e+21, "distance_to_the_next_valence_band_of_its_spin_eV": 0.42}, "structure": {"cell": {"a": 3.952, "b": 7.224, "c": 5.422, "beta": 93.08}, "sites": [["Na", "2i", 0, 0.2593, 0], ["Y", "1g", 0.5, 0, 0.5], ["Mo", "1h", 0.5, 0.5, 0.5], ["F", "2m", 0.0186, 0, 0.2674], ["F", "2n", 0.0753, 0.5, 0.2661], ["F", "4o", 0.446, 0.2613, 0.7261]], "relaxed_in": "r²SCAN+U (U = 2.7 eV on Mo)", "starting_structure": "a calculated one from the Alexandria database"}, "ground_state": {"method": "r²SCAN+U", "program": "dft", "energy_above_hull_meV_per_atom": 60, "magnetic_order": "antiferromagnetic"}, "notes_on_the_results": {"notes": ["Electrons: 5.15 mₑ along c, 18.1 along b and 61 normal to the bc plane, with a harmonic mean of 11.3. Their density-of-states mass, with all bands and valleys, is 9.44 mₑ. At the edge's own wavevector, the next band of its spin lies 0.49 eV higher. Among the states within 0.1 eV of the edge, that vertical distance falls to about 0.28 eV.", "Holes: 5.69 mₑ along a, 1400 along b and 2800 normal to the ab plane, with a harmonic mean of 17.0. Their density-of-states mass, with all bands and valleys, is 19.8 mₑ. At the edge's own wavevector, the next band of its spin lies 0.53 eV lower. Among the states within 0.1 eV of the edge, that vertical distance falls to about 0.42 eV.", "The magnetic cell is twice as large as the crystal's primitive cell. That folds the bands, so the next band can be the same one, brought from another wavevector."], "on_the_method": {"known_error": "We have no test on magnets or on bands as narrow as its electrons' and holes', whose masses depend strongly on the functional and the U, and whose real carriers often hop as small polarons."}}, "run_times": {"this_property": ["r²SCAN+U single point with band energies, 5 runs (24 atoms, 128 k-points, spin-polarised): from 10 s (bands at 1 k-point) to 1.9 min (bands at 320 k-points) on 16 vCPUs, summing to 4.7 min.", "BoltzTraP2, band interpolation and Boltzmann transport (24 atoms, 6 bands, 319 irreducible k-points): 4 s on 4 vCPUs (AMD EPYC).", "Together these used 75 vCPU-minutes."]}}